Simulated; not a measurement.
{"formula": "GaAlSb2", "space_group": "P-4m2", "property": "a dopant's or impurity's charge states, levels and formation energy", "of": {"defect": "Nb on Al's site"}, "series": ["Guests on Al's site in GaAlSb2 (P-4m2)", "Nb on Al's site in different crystals"], "results": {"r²SCAN+rVV10": {"method": {"name": "r²SCAN+rVV10 supercell at one k-point, searched from several starting structures in PBEsol, corrected for its size, and set against HSE06's band edges, with the energies of the states that are stable or nearly so from a larger supercell of 96 atoms at four k-points", "program": "VASP 6.6.1 for the supercells and the alignment of the band edges, and our DFT code for the host's permittivities, gap in HSE06 and competing phases, with our own scripts for the search, the relaxations and the size correction", "known_error": "As it's run here, against 33 measured levels of 4d and 5d metals on a site (21 in Si or Ge), this method was 0.18 eV off on average, or 14% of the gap (35% at worst), and mostly too high, where guessing mid-gap is 26% off. Any that it didn't find in the gap (5) count as at its edge. That passed our mark. The tests of the method as it's run here weren't blind: the calculation, and our rules for which values count, were refined after results on those cases had been seen, though nothing was fitted to them. Formation energies were checked only for 8 interstitial 3d metals in Si, and were 0.43 eV (16%) from measured ones on average, and mostly too low.", "formation_energies": "They are VASP's, all raised by 0.01 eV, which is our DFT code's difference from it on single points at a charge of 0, each with its own elements. That is because VASP's PAW files here are lighter."}, "values": {"host_band_gap_in_HSE06_eV": 1.09, "stable_charges": [1, 0], "transition_levels": [{"charges": "+1/0", "above_valence_band_eV": 0.1, "below_conduction_band_eV": 0.99}], "formation_energy_with_fermi_level_at_valence_band_top_eV": {"+2": 2.73, "+1": 2.5, "0": 2.6, "-1": 3.99, "-2": 5.75, "-3": 6.88}, "formation_energy_with_fermi_level_in_mid_gap_eV": 2.6, "growth_for_these_energies": {"favours_the_defect": "most", "chemical_potentials_from_elements_at_0_K_eV": {"Nb": -0.81, "Al": -0.37}, "in_equilibrium_with": ["solid AlSb from the Materials Project", "solid NbSb₂ from the Materials Project", "solid NbAl₃ from the Materials Project"]}, "unpaired_electrons": {"+1": 1, "0": 2}}, "bader_charges": {"method": "Bader's partition of r²SCAN+rVV10's density in our DFT code, on VASP's structures and spins, in units of e. They are usually much smaller than formal charges.", "by_the_cell's_charge": {"+1": {"guest": 1.06, "atom_that_it_replaces": 1.84, "nearest_neighbours": [{"element": "Sb", "count": 4, "mean_charge": -0.86, "in_the_perfect_crystal": -1.12}]}, "0": {"guest": 0.97, "atom_that_it_replaces": 1.84, "nearest_neighbours": [{"element": "Sb", "count": 4, "mean_charge": -0.9, "in_the_perfect_crystal": -1.12}]}}}, "second_code": {"method": "Our DFT code repeated the stable states in r²SCAN+rVV10 as single points on VASP's structures and spins, with its own PAW files and its own energies of the elements. It then searched each for a lower electronic state, with the spin free and the atoms held. The structures, the band edges, any change in a larger supercell and any hydrogen-like estimate are taken from the first calculation, so those aren't checked.", "levels_above_valence_band": {"(+1/0)": {"VASP_eV": 0.1, "dft_eV": 0.1, "difference_as_percent_of_the_gap": 0.4}}, "formation_energy_from_the_elements_in_mid_gap": {"VASP_eV": 2.15, "dft_eV": 2.16, "difference_as_percent": 0.5}, "search_by_charge": {"+1": "It found no state more than 0.05 eV lower.", "0": "It found no state more than 0.05 eV lower."}}}, "HSE06": {"method": {"name": "HSE06 supercell at one k-point, with the atoms relaxed from where r²SCAN+rVV10 left them after a search in PBEsol, and corrected for its size, with r²SCAN+rVV10's changes of energy in a larger supercell of 96 atoms at four k-points", "program": "Our DFT code, after the semilocal runs in VASP 6.6.1, with our own scripts for the search, the relaxations and the size correction", "known_error": "As it's run here, against 33 measured levels of 4d and 5d metals on a site (21 in Si or Ge), this method was 0.12 eV off on average, or 10% of the gap (32% at worst), and mostly too high, where guessing mid-gap is 26% off. Any that it didn't find in the gap (6) count as at its edge. That passed our mark. The tests of the method as it's run here weren't blind: the calculation, and our rules for which values count, were refined after results on those cases had been seen, though nothing was fitted to them."}, "values": {"host_band_gap_eV": 1.09, "stable_charges": [0], "transition_levels": []}}, "DD-RSH-CAM": {"method": {"name": "DD-RSH-CAM supercell at one k-point, with the atoms relaxed from where r²SCAN+rVV10 left them after a search in PBEsol, and corrected for its size, with r²SCAN+rVV10's changes of energy in a larger supercell of 96 atoms at four k-points", "program": "Our DFT code, after the semilocal runs in VASP 6.6.1, with our own scripts for the search, the relaxations and the size correction", "known_error": "As it's run here, against 31 measured levels of 4d and 5d metals on a site (21 in Si or Ge), this method was 0.17 eV off on average, or 13% of the gap (32% at worst), and mostly too high, where guessing mid-gap is 25% off. Any that it didn't find in the gap (6) count as at its edge. That passed our mark. It gave no value for 2 more. The tests of the method as it's run here weren't blind: the calculation, and our rules for which values count, were refined after results on those cases had been seen, though nothing was fitted to them."}, "values": {"host_band_gap_eV": 1.16, "stable_charges": [0], "transition_levels": []}}}, "agreement": "The functionals r²SCAN+rVV10, HSE06 and DD-RSH-CAM disagree on whether this defect can turn positive (a donor level): in r²SCAN+rVV10 it is stable at a charge of +1 and 0; in HSE06 and DD-RSH-CAM at 0. A level counts here however deep it is, and needn't dope the crystal. No level has a value in two of them. These results aren't independent: the hybrids start from r²SCAN+rVV10's structures and spins, or from each other's, and try no other charge, and r²SCAN+rVV10 takes HSE06's band edges.", "formation_energy_from_the_elements_in_mid_gap": {"about": "The guest comes from its element at 0 K, and any atom that it replaces returns to its own, so no compound limits their chemical potentials. The Fermi level is in the middle of HSE06's gap, and each method has its own lowest charge there. The elements have r²SCAN's structures and magnetic orders in each method, but for weak moments and moves worth under 0.05 eV, and any change that r²SCAN found in a larger supercell is added in each. Unless it's noted otherwise, the r²SCAN and rev-vdW-DF2 values are VASP's, shifted by our DFT code's difference from it on single points in r²SCAN. The HSE06 value comes from the same code and supercells as its levels, with no dispersion forces. The rev-vdW-DF2 value comes from single points in VASP on r²SCAN's structures and spins, at each charge within 0.5 eV of the lowest in r²SCAN. HSE06's and rev-vdW-DF2's formation energies haven't been checked against measurements. HSE06's value rests on elemental Nb, and a hybrid is poorly suited to a metal with partly filled d bands.", "r²SCAN+rVV10": {"program": "VASP, shifted towards our DFT code", "charge": 0, "energy_eV": 2.16}, "HSE06": {"program": "our DFT code", "charge": 0, "energy_eV": 2.19, "by_charge_with_fermi_level_at_valence_band_top_eV": {"0": 2.19}}, "rev-vdW-DF2": {"program": "VASP, shifted towards our DFT code", "charge": 0, "energy_eV": 2.57}, "agreement": {"on_the_sign": "they agree", "spread_eV": 0.41, "spread_as_percent_of_the_mean_size": 18}}, "explaining_quantities": {"about": "These are for the first supercell, and the charges that came out stable, except those whose energy is only an estimate. Each functional relaxes from the last one's structure, and stops once it's predicted to gain under 8 meV more (16 in r²SCAN, after its first step), so distances may be a few hundredths of an Å off its own minimum, or still the last one's. One k-point can split bonds that should be equal, by as much as 6% for a soft centre in a narrow gap, and so a splitting of that size doesn't show a real distortion. A guest's move off its site may be false too. Orbitals are Kohn–Sham ones at the supercell's one k-point, which misses the band edges, and count from that functional's own valence-band top with no correction for the cell's charge, so they aren't transition levels. The nearest atoms needn't all be bonded.", "host_band_edges_on_r²SCAN+rVV10's_structure_with_the_mean_potentials_aligned": {"r²SCAN+rVV10": {"valence_band_top_eV": 0.0, "conduction_band_bottom_eV": 0.73}, "HSE06": {"valence_band_top_eV": -0.23, "conduction_band_bottom_eV": 0.86}}, "host_static_permittivity_in_r²SCAN_principal_values": [13.6, 13.6, 13.6], "r²SCAN+rVV10": {"moments_and_shares": "within VASP's atomic spheres", "nearest_atoms_of_the_replaced_atom_Å": {"Sb": [2.66, 2.66, 2.66, 2.66]}, "by_charge": {"+1": {"nearest_atoms_Å": {"Sb": [2.72, 2.73, 2.73, 2.73]}, "guest_off_its_site_Å": 0.05, "largest_move_of_a_host_atom_Å": 0.11, "the_cell's_moment_μB": 1, "moment_on_the_guest_μB": 0.78, "highest_filled_orbital": {"eV": -0.27, "percent_on_the_guest": 42}, "lowest_empty_orbital": {"eV": 0.11, "percent_on_the_guest": 74}}, "0": {"nearest_atoms_Å": {"Sb": [2.74, 2.74, 2.74, 2.75]}, "guest_off_its_site_Å": 0.04, "largest_move_of_a_host_atom_Å": 0.11, "the_cell's_moment_μB": 2, "moment_on_the_guest_μB": 1.37, "highest_filled_orbital": {"eV": -0.11, "percent_on_the_guest": 67}, "lowest_empty_orbital": {"eV": 1.18, "percent_on_the_guest": 46}}}}, "HSE06": {"moments_and_shares": "Hirshfeld's and Voronoi's, in our DFT code", "nearest_atoms_of_the_replaced_atom_Å": {"Sb": [2.65, 2.65, 2.66, 2.66]}, "by_charge": {"0": {"nearest_atoms_Å": {"Sb": [2.73, 2.73, 2.73, 2.74]}, "guest_off_its_site_Å": 0.04, "largest_move_of_a_host_atom_Å": 0.11, "the_cell's_moment_μB": 2, "moment_on_the_guest_μB": 1.66, "highest_filled_orbital": {"eV": -0.25, "percent_on_the_guest": 25}, "lowest_empty_orbital": {"eV": 1.53, "percent_on_the_guest": 33}}}}, "DD-RSH-CAM": {"moments_and_shares": "Hirshfeld's and Voronoi's, in our DFT code", "nearest_atoms_of_the_replaced_atom_Å": {"Sb": [2.65, 2.65, 2.65, 2.65]}, "by_charge": {"0": {"nearest_atoms_Å": {"Sb": [2.73, 2.73, 2.73, 2.73]}, "guest_off_its_site_Å": 0.04, "largest_move_of_a_host_atom_Å": 0.11, "the_cell's_moment_μB": 2, "moment_on_the_guest_μB": 1.69, "highest_filled_orbital": {"eV": -0.28, "percent_on_the_guest": 14}, "lowest_empty_orbital": {"eV": 1.56, "percent_on_the_guest": 33}}}}}, "structure": {"host": {"relaxed_in": "r²SCAN+rVV10", "relaxed_by": "our DFT code", "cell": {"a": 4.338, "c": 6.129}, "sites": [["Ga", "1a", 0, 0, 0], ["Al", "1c", 0.5, 0.5, 0.5], ["Sb", "2g", 0, 0.5, 0.2487]], "starting_structure": "an ordered model of a disordered alloy, made by putting other elements into a structure from the Materials Project or the Crystallography Open Database and relaxing it with the learned potential PET-OMat"}, "defect_in_r²SCAN+rVV10": {"supercell_vectors_Å": [[-4.338, -8.677, -6.129], [4.338, -8.677, 6.129], [-8.677, 4.338, 6.129]], "the_16_nearest_atoms_from_the_guest_by_charge_Å": {"+1": [["Sb", 2.16, -0.03, -1.66], ["Sb", -2.19, 0.0, -1.63], ["Sb", -0.02, -2.24, 1.56], ["Sb", -0.02, 2.24, 1.56], ["Al", 4.3, -0.02, -0.02], ["Ga", 2.2, -2.19, 3.05], ["Ga", 2.2, 2.18, 3.05], ["Al", 0.01, 4.35, -0.08], ["Ga", -2.23, 2.17, 3.05], ["Al", -4.36, -0.02, -0.04], ["Al", 0.0, -4.36, -0.08], ["Ga", -2.23, -2.19, 3.06], ["Ga", 2.17, 2.19, -3.16], ["Ga", -2.18, 2.2, -3.15], ["Ga", -2.19, -2.22, -3.14], ["Ga", 2.15, -2.24, -3.16]], "0": [["Sb", 0.01, 2.24, 1.57], ["Sb", 2.21, -0.01, -1.62], ["Sb", -2.22, -0.02, -1.62], ["Sb", 0.0, -2.25, 1.57], ["Al", 0.01, 4.34, -0.05], ["Ga", -2.18, 2.18, 3.06], ["Al", 4.34, -0.01, -0.02], ["Ga", 2.19, -2.2, 3.05], ["Al", -4.35, -0.01, -0.04], ["Ga", 2.2, 2.19, 3.06], ["Al", 0.01, -4.36, -0.05], ["Ga", -2.19, -2.2, 3.07], ["Ga", -2.17, 2.17, -3.12], ["Ga", 2.19, 2.17, -3.13], ["Ga", 2.18, -2.2, -3.12], ["Ga", -2.18, -2.2, -3.13]]}}}, "notes": {"on all the methods": ["Charges from +2 to −4 were calculated, in a supercell of 48 atoms whose images lie 11.5 Å apart. There, at one mean-value k-point, away from Γ, VASP relaxed 53 defect structures with PBEsol, and then, with r²SCAN+rVV10, the best at each charge that the defect held. A relaxation stops, often at its first step in the second functional, once it is predicted to gain under 4 meV more in the first or 8 meV in the second (16 after its first step), and that gain is counted. One that runs out of steps may have up to 50 meV left. The size correction (after Kumagai and Oba) uses a static permittivity of 13.6. Of the structures in PBEsol, 16 began from random distortions, at charges of +2, +1, 0 and −1. Where PBEsol left other forms near the best there, the lowest few were relaxed in r²SCAN+rVV10 too. Last, six in PBEsol began from the best structure of a nearby charge. That stage found no clearly lower state that is counted.", "Only the nearest neighbours are listed, so longer bonds may be left out.", "Every value leaves out spin–orbit coupling, which in r²SCAN+rVV10 narrows the host's gap by 0.21 eV (28%).", "The host was relaxed with its symmetry kept. On a coarser k-mesh that both codes took, VASP's gap with the supercell's PAW files differs from our DFT code's in HSE06 by +0.032 eV (+2.9%), and in DD-RSH-CAM by +0.132 eV (+11.2%). The conduction-band bottom is set by our DFT code's gap, so depths below it from VASP's cells would change by as much against VASP's own.", "DD-RSH-CAM's share of exact exchange comes from the electronic permittivity in r²SCAN, and wasn't made self-consistent. Fitted to the screening in the random-phase approximation on r²SCAN's bands, its inverse range is 1.15 Å⁻¹.", "The search can still miss a lower structure. In 91 settled defects of a random sample, twelve further random starting structures at each charge that they held lowered the least energy at some Fermi level by over 0.1 eV in 11, in r²SCAN's first supercell. The median of those falls was 0.4 eV (17% of the gap), and the largest 1.9 eV. Counting unstable charges too, 27 of 424 states fell by over 0.1 eV. This record's values include no such further random structures.", "To scale any error here, 0.1 eV is 9.1% of this crystal's gap in HSE06. The tests and other runs of ours that the methods' notes cite mostly used earlier builds of the programs."], "on r²SCAN+rVV10": ["Aligned by the mean electrostatic potential, HSE06's valence-band top lies 0.23 eV below r²SCAN+rVV10's, and its conduction-band bottom 0.13 eV above r²SCAN+rVV10's, whose gap is 0.73 eV with the supercell's settings. Unless it is said below, a deep level stays put while those edges move, so its depth changes by that edge's shift.", "With r²SCAN+rVV10, VASP also relaxed the states that are stable or nearly so in a larger supercell, of 96 atoms whose images lie 15.0 Å apart, and corrected them likewise. That changed their energies by +0.09 eV at +2, +0.08 eV at +1 and +0.09 eV at 0. In that cell they and the perfect crystal were last relaxed with four k-points in place of one, which by itself changed their energies by up to 0.12 eV. One more state was run in that cell, but at a charge of −1, a carrier that was held in the first cell didn't stay localised there by our test, which can be too strict, so its energy is less sure. The results include those changes, while the structures are the first cell's. Any other charge takes the change of the nearest one that was repeated. Counting from the valence-band top, the first cell alone gave (+1/0) at 0.09 eV.", "No negative state was found to be stable in the gap (though the crossing (0/−1) lies only 0.30 eV inside the conduction band).", "At a charge of +1, with one unpaired electron and 79% of the atoms' spin on one Nb, it has 4 Sb at 2.73 Å, where Al had 4 Sb at 2.66 Å. At a charge of 0, with two unpaired electrons and 82% of the atoms' spin on one Nb, it has 4 Sb at 2.74 Å, where Al had 4 Sb at 2.66 Å.", "These energies put the crystal 4 meV per atom above its competing phases of other formulas, which is within the functional's error, so it is taken as level with them, which narrows the chemical potentials' range or fixes them.", "Where Nb has a partly filled d or f shell, its levels are less sure, since r²SCAN misplaces such a shell.", "With the Fermi level at the valence-band top, the formation energy is 8.34 eV at a charge of −4. By these runs that charge is never stable, and in a larger cell the defect may not keep it.", "At a charge of +2, where it isn't stable, the last carriers may be the band's own, which only so small a cell holds near the defect. The level (+1/0) lies inside r²SCAN's own valence band, and would leave the gap if it moved with that edge to HSE06's. The level (+1/0) lies so near the valence-band top that the charge +1 may not be stable.", "The chemical potentials rest on energies at 0 K in r²SCAN+rVV10, by our DFT code, of the elements, the host and any competing phases, each relaxed within its symmetry and searched for lower magnetic states in small cells. Those phases were picked from lists of known and predicted crystals by earlier calculations and learned potentials' estimates, so one may have been missed. Unmeasured cells that seem to be only the host with a little of the guest weren't counted."], "on HSE06": ["Our DFT code then relaxed the perfect cell and eight of the defect's structures in HSE06, on the same lattice but without dispersion forces. The perfect cell's atoms moved by up to 0.01 Å, which gained 0.00 eV, and the defect's structures were given the same moves beforehand. The valence-band top and the gap of 1.09 eV are HSE06's by our DFT code for the crystal's own cell, whose atoms were relaxed likewise, but on a k-mesh and with its symmetry kept. That hardly changed the gap.", "At each structure's end our DFT code searched for a lower electronic state, with the net spin free. The atoms were held in that search, so it can miss a state that is lower only once they have moved. For the states that count it found none more than 0.03 eV lower.", "With r²SCAN+rVV10, VASP also relaxed the states that are stable or nearly so in a larger supercell, of 96 atoms whose images lie 15.0 Å apart, and corrected them likewise. That changed their energies by +0.09 eV at +2, +0.08 eV at +1 and +0.09 eV at 0. In that cell they and the perfect crystal were last relaxed with four k-points in place of one, which by itself changed their energies by up to 0.12 eV. One more state was run in that cell, but at a charge of −1, a carrier that was held in the first cell didn't stay localised there by our test, which can be too strict, so its energy is less sure. HSE06 wasn't run in that cell, and its energies at those charges are given the same changes. Any other charge takes the change of the nearest one that was repeated.", "The defect is neutral at every Fermi level, with no level found in the gap. No positive state was found to be stable in the gap (though the crossing (+1/0) lies only 0.03 eV inside the valence band). No negative state was found to be stable in the gap (though the crossing (0/−1) lies only 0.23 eV inside the conduction band).", "Counting from the valence-band top, the study from r²SCAN+rVV10's energies, in the same gap, has (+1/0) at 0.10 eV.", "At a charge of 0, with two unpaired electrons and 83% of the atoms' spin on one Nb, it has 4 Sb at 2.73 Å, where Al had 4 Sb at 2.66 Å.", "The defect's own relaxation in HSE06 gained 0.01 eV at +2, 0.00 eV at +1, 0.00 eV at 0, 0.01 eV at −1, 0.01 eV at −2, 0.02 eV at −3 and 0.02 eV at −4.", "Where Nb has a partly filled d or f shell, its levels are less sure, since its starting structures and spins come from semilocal functionals, and a hybrid too can misplace such a shell."], "on DD-RSH-CAM": ["Our DFT code then relaxed the perfect cell and eight of the defect's structures in DD-RSH-CAM, on the same lattice but without dispersion forces. The perfect cell's atoms moved by up to 0.02 Å, which gained 0.02 eV, and the defect's structures were given the same moves beforehand. The valence-band top and the gap of 1.16 eV are DD-RSH-CAM's by our DFT code for the crystal's own cell, whose atoms were relaxed likewise, but on a k-mesh and with its symmetry kept. That narrowed the gap by 0.01 eV. DD-RSH-CAM's share of exact exchange falls from 100% at short range to 8% at long range, which is the inverse of the crystal's electronic permittivity, and is half way between at 0.4 Å.", "At each structure's end our DFT code searched for a lower electronic state, with the net spin free. The atoms were held in that search, so it can miss a state that is lower only once they have moved. For the states that count it found none more than 0.03 eV lower.", "With r²SCAN+rVV10, VASP also relaxed the states that are stable or nearly so in a larger supercell, of 96 atoms whose images lie 15.0 Å apart, and corrected them likewise. That changed their energies by +0.09 eV at +2, +0.08 eV at +1 and +0.09 eV at 0. In that cell they and the perfect crystal were last relaxed with four k-points in place of one, which by itself changed their energies by up to 0.12 eV. One more state was run in that cell, but at a charge of −1, a carrier that was held in the first cell didn't stay localised there by our test, which can be too strict, so its energy is less sure. DD-RSH-CAM wasn't run in that cell, and its energies at those charges are given the same changes. Any other charge takes the change of the nearest one that was repeated.", "The defect is neutral at every Fermi level, with no level found in the gap. No positive state was found to be stable in the gap (though the crossing (+1/0) lies only 0.06 eV inside the valence band). No negative state was found to be stable in the gap (though the crossing (0/−1) lies only 0.17 eV inside the conduction band).", "Counting from the valence-band top, the study from r²SCAN+rVV10's energies, in HSE06's gap of 1.1 eV, has (+1/0) at 0.10 eV. That puts (+1/0) 0.99 eV below HSE06's conduction-band bottom.", "At a charge of 0, with two unpaired electrons and 84% of the atoms' spin on one Nb, it has 4 Sb at 2.73 Å, where Al had 4 Sb at 2.65 Å.", "The defect's own relaxation in DD-RSH-CAM gained 0.01 eV at +2, 0.01 eV at +1, 0.00 eV at 0, 0.01 eV at −1, 0.01 eV at −2, 0.03 eV at −3 and 0.03 eV at −4.", "Where Nb has a partly filled d or f shell, its levels are less sure, since its starting structures and spins come from semilocal functionals, and a hybrid too can misplace such a shell."]}, "run_times": ["HSE06 single point, with a search for lower states, in our DFT code (48 atoms): 128 s on 8 vCPUs (AMD EPYC).", "HSE06 relaxation, with a search for lower states, in our DFT code, 9 runs (48 atoms): 73 to 2,110 s each on 8 vCPUs (AMD EPYC, Intel Xeon).", "HSE06 band edges of the host in our DFT code (4 atoms): 7 s on 16 vCPUs (AMD EPYC).", "HSE06 relaxation of the host's own cell in our DFT code (4 atoms): 20 s on 8 vCPUs (Intel Xeon).", "HSE06 band edges of the host in our DFT code (4 atoms): 28 s on 8 vCPUs (Intel Xeon).", "DD-RSH-CAM single point, with a search for lower states, in our DFT code (48 atoms): 149 s on 8 vCPUs (AMD EPYC).", "DD-RSH-CAM relaxation, with a search for lower states, in our DFT code, 9 runs (48 atoms): 109 to 2,550 s each on 8 vCPUs (AMD EPYC, Intel Xeon).", "DD-RSH-CAM band edges of the host in our DFT code (4 atoms): 7 s on 16 vCPUs (AMD EPYC).", "DD-RSH-CAM relaxation of the host's own cell in our DFT code (4 atoms): 11 s on 8 vCPUs (AMD EPYC).", "DD-RSH-CAM band edges of the host in our DFT code (4 atoms): 43 s on 8 vCPUs (Intel Xeon).", "HSE06 single point of a reference in our DFT code, 2 runs (1 atoms): 11 to 20 s each on 8 vCPUs (AMD EPYC).", "r²SCAN+rVV10 single point, with a search for lower states, in our DFT code, 3 runs (48 atoms): 51 to 226 s each on 8 vCPUs (AMD EPYC, Intel Xeon).", "r²SCAN+rVV10 single point of a reference in our DFT code, 2 runs (1 atoms): 4 s each on 8 vCPUs (AMD EPYC)."]}